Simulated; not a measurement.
{"formula": "Ca3BN3", "space_group": "P4/mmm", "property": "point defect", "of": {"defect": "Fe on Ca's site", "site": ["Ca", "1a", 0, 0, 0]}, "method": {"name": "r²SCAN supercell at one k-point, searched from several starting structures in PBEsol, relaxed in VASP, given its energies by single points in our DFT code, corrected for its size, and set against HSE06's band edges", "program": "VASP 6.6.1 for the supercells' structures, with our DFT code for their energies, our DFT code for the band edges and the permittivity, and pydefect 0.10.1 for the correction", "known_error": "Twenty-nine levels of Ti to Cu, nearly all in tetrahedral semiconductors, were 0.2 eV from measured ones on average, but both in gaps of over 3.5 eV were 0.8 too high; formation energies were 0.5 eV off for Schottky and Frenkel pairs, nearly all in halides, and a like calculation of neutral oxygen vacancies was 0.8 eV off. All those tests but the oxygen vacancies' had VASP's energies for the supercells, and not our DFT code's. The cells weren't relaxed again in our DFT code, which would usually change the energies only slightly. A capture's relaxation and emission peak are more sensitive to that."}, "notes": ["Where Fe has a partly filled d or f shell, its levels are less sure, since r²SCAN misplaces such a shell.", "N₂ is taken as no richer than at 1000 K and 1 bar, and all else is at 0 K."], "caution": "Some of these results are doubtful; see the notes after them.", "values": {"host_band_gap_eV": 1.33, "stable_charges": [1, 0], "transition_levels": [{"charges": "+1/0", "above_valence_band_eV": 0.84, "below_conduction_band_eV": 0.48}], "formation_energy_with_fermi_level_at_valence_band_top_eV": {"+2": 1.46, "+1": 1.33, "0": 2.18, "-1": 3.75, "-2": 5.68}, "formation_energy_with_fermi_level_in_mid_gap_eV": 2.0, "growth_for_these_energies": {"favours_the_defect": "most", "chemical_potentials_from_elements_at_0_K_eV": {"Fe": -0.13, "Ca": -1.15}, "in_equilibrium_with": ["solid Ca₃B₂N₄ from the Materials Project", "solid Ca₂FeN₂ from the Materials Project"]}, "unpaired_electrons": {"+1": 3, "0": 4}, "capture_of_a_carrier": {"charge_before": 0, "captures": "hole", "zero_phonon_line_eV": 0.84, "relaxation_energy_eV": null, "mean_phonon_energy_meV": null, "huang_rhys_factor": null, "classical_barrier_to_nonradiative_capture_eV": null, "emission_peak_if_radiative_eV": null, "emission_width_at_300_K_eV": null}}, "structure": {"cell": {"a": 3.548, "c": 8.108}, "sites": [["Ca", "1a", 0, 0, 0], ["Ca", "2h", 0.5, 0.5, 0.2771], ["B", "1b", 0, 0, 0.5], ["N", "1c", 0.5, 0.5, 0], ["N", "2g", 0, 0, 0.334]], "relaxed_in": "r²SCAN", "starting_structure": "a measured one from the Crystallography Open Database"}, "ground_state": {"method": "r²SCAN", "program": "our DFT code", "energy_above_hull_meV_per_atom": 0, "magnetic_order": "none"}, "notes_on_the_results": {"notes": ["Charges from +2 to −2 were calculated, in a supercell of 56 atoms whose images lie 10.0 Å apart. There, at one mean-value k-point, away from Γ, VASP relaxed 30 defect structures with PBEsol, and then, with r²SCAN, the best at each charge that the defect held. A relaxation stops, often at its first step in the second functional, once it is predicted to gain under 4 meV more in the first or 8 meV in the second, and that gain is counted. One that runs out of steps may have up to 50 meV left. The size correction (after Kumagai and Oba) uses a static permittivity of 14.7 to 16.2 by axis. Of two sites it is on the one that is lowest at a charge of 0, by 0.07 eV in PBEsol. Its other charges were started only there, and on another site its levels may differ.", "Aligned by the mean electrostatic potential, HSE06's valence-band top lies 0.38 eV below r²SCAN's, and its conduction-band bottom 0.08 eV above r²SCAN's, whose gap is 0.87 eV with the supercell's settings. Unless it is said below, a deep level stays put while those edges move, so its depth changes by that edge's shift.", "The formation energies and levels are from single points in our DFT code with r²SCAN, at the same k-point, on the structures that VASP relaxed: the perfect cell's and the defect's at charges of +2, +1, 0, −1 and −2. The elements' energies are our DFT code's too, as the chemical potentials are. The structures, the spins, the orbitals that decide which states count and the relaxation that follows a capture are VASP's. So are r²SCAN's own gap and band edges above.", "No negative state was found to be stable in the gap (though the crossing (0/−1) lies only 0.25 eV inside the conduction band).", "At a charge of 0, with four unpaired electrons and 89% of the atoms' spin on one Fe, it has 3 N at 1.94 to 2.62 Å, where Ca had 6 N at 2.51 to 2.71 Å (of which 3 N are now 3.08 to 3.22 Å away), and lies 0.6 Å off the site. At a charge of +1, with three unpaired electrons and 91% of the atoms' spin on one Fe, it has 3 N at 1.84 to 1.97 Å, where Ca had 6 N at 2.51 to 2.71 Å (of which 3 N are now 3.04 to 3.27 Å away), and lies 0.5 Å off the site.", "At a charge of 0 the defect can capture a hole from the valence-band top, which frees 0.84 eV. The energy that the atoms then give to phonons is uncertain, since before they move the captured carrier may lie partly in a band, so it isn't given, and nor is what follows from it. Any error in HSE06's gap passes into these energies. Transitions within Fe's own d or f shells weren't calculated.", "At a charge of −2, where it isn't stable, the last carriers may be the band's own, which only so small a cell holds near the defect. An electron that might trap itself beside it wasn't sought. Only the nearest neighbours are listed, so longer bonds may be left out.", "The remaining notes are on the crystal's structure and ground state.", "At its size, the gap in r²SCAN is typically 20 to 40% too narrow, by our tests, and can be under half the real one."]}, "run_times": {"this_property": ["Our DFT code, r²SCAN single point, 7 runs: from 6 s (7 atoms, 100 k-points) to 62 s (56 atoms, 1 k-point, spin-polarised, charged cell) on 4 vCPUs, summing to 4.3 min.", "Our DFT code, HSE06 single point (7 atoms, 144 k-points): 15 s on 16 vCPUs (AMD EPYC).", "Our DFT code, r²SCAN single point with band energies (7 atoms, 216 k-points, bands at 4 k-points): 6 s on 4 vCPUs (AMD EPYC).", "Our DFT code, r²SCAN DFPT Γ-point phonons, permittivity and Born charges with their ground state (7 atoms, 216 k-points, further k-points of its own for the field's response): 26 s on 16 vCPUs (AMD EPYC).", "pydefect, finite-size charge corrections, 33 runs: 2 to 3 s each on 4 vCPUs, summing to 87 s.", "Its runs, timed or not, include those on the perfect crystal, and any on an element, but not those behind its hull of competing phases."]}}